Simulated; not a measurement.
{"formula": "ZnFeNpO6", "space_group": "P-31c", "property": "band gap", "method": {"name": "HSE06, without phonons or spin–orbit coupling, but for the values that name the coupling", "program": "dft", "known_error": "In our tests on 44 magnetic insulators of 3d metals, HSE06 missed the measured gap, mostly an edge of absorption, by 0.7 eV on average, and was usually too wide."}, "notes": ["Whether the gap is direct is judged in the zone of the magnetic cell, which is twice as large as the crystal's primitive cell and folds its bands.", "Excitations within a partly filled d shell can absorb light far below this gap.", "That is with the moments along c, and is only an estimate, since a magnet's band edges may be other states in the two methods.", "The remaining notes are on the crystal's structure and ground state.", "r²SCAN+U can choose the wrong magnetic order, or give one to a crystal that really has none."], "caution": "The crystal's structure or ground state is in some doubt; see the notes after the results.", "values": {"band_gap_eV": 2.54, "gap_type": "direct", "least_direct_gap_eV": 2.54, "band_gap_with_spin_orbit_eV": 2.38, "sizes_of_the_largest_moments_within_atomic_spheres_μB": {"Fe": 4.08}}, "structure": {"cell": {"a": 5.164, "c": 8.951}, "sites": [["Zn", "2c", "1/3", "2/3", 0.25], ["Fe", "2b", 0, 0, 0], ["Np", "2d", "2/3", "1/3", 0.25], ["O", "12i", 0.0114, 0.3338, 0.627]], "relaxed_in": "r²SCAN+U (U = 2.5 eV on Fe)", "starting_structure": "a calculated one from the Alexandria database"}, "ground_state": {"method": "r²SCAN+U", "program": "dft", "energy_above_hull_meV_per_atom": 128, "band_gap_eV": 0.95, "band_gap_with_spin_orbit_eV": 0.78, "magnetic_order": "antiferromagnetic"}, "notes_on_the_results": {"notes": ["The gap with spin–orbit coupling is HSE06's, less the 0.16 eV that the coupling takes from the gap in r²SCAN+U on this structure.", "The remaining notes are on the crystal's structure and ground state.", "The ground state's band edges weren't searched for again with spin–orbit coupling, so its gap with that may be too wide."]}, "run_times": {"this_property": ["HSE06 single point with band energies (36 atoms, 16 k-points, bands at 8 k-points, spin-polarised): 23 min on 16 vCPUs (Intel Xeon)."]}}